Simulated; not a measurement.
{"formula": "PdGeS3", "space_group": "C2/m", "property": "point defect", "of": {"defect": "Cl on S's site", "site": ["S", "4i", 0.1289, 0, 0.9679]}, "method": {"name": "HSE06 supercell at one k-point, with the atoms held where r²SCAN+rVV10 left them after a search in PBEsol, and corrected for its size", "program": "VASP 6.6.1, with our DFT code for the band gap and the permittivities, and pydefect 0.10.1 for the correction", "known_error": "Twenty donors' levels were 0.13 eV from measured ones on average, but the eight deeper than 0.1 eV were 0.3 off and the worst 1.2."}, "notes": ["Charges from +1 to −3 were calculated, in a supercell of 50 atoms whose images lie 9.9 Å apart. There, at one mean-value k-point, away from Γ, VASP relaxed 17 defect structures with PBEsol, and then, with r²SCAN+rVV10, the best at each charge that the defect held. A relaxation stops, often at its first step in the second functional, once it is predicted to gain under 4 meV more in the first or 8 meV in the second, and that gain is counted. One that runs out of steps may have up to 50 meV left. The size correction (after Kumagai and Oba) uses a static permittivity of 5.9 to 11.2 by axis. Of three sites it is on the one that is lowest at a charge of +1, by 0.37 and 0.41 eV in PBEsol. Its other charges were started only there, and on another site its levels may differ.", "Only the nearest neighbours are listed, so longer bonds may be left out.", "The remaining notes are on the crystal's structure and ground state.", "The gap in r²SCAN+rVV10 is typically 20 to 30% too narrow, by our tests."], "structure": {"cell": {"a": 14.185, "b": 3.462, "c": 9.102, "beta": 106.76}, "sites": [["Pd", "4i", 0.1137, 0, 0.4724], ["Ge", "4i", 0.4145, 0, 0.1917], ["S", "4i", 0.1289, 0, 0.9679], ["S", "4i", 0.3227, 0, 0.3543], ["S", "4i", 0.4221, 0, 0.7073]], "relaxed_in": "r²SCAN+rVV10", "starting_structure": "a calculated one from the Materials Project"}, "values": {"host_band_gap_eV": 2.23, "stable_charges": [1, -1], "further_charges_may_be_stable": true, "transition_levels": [{"charges": "+1/-1", "above_valence_band_eV": 1.86, "below_conduction_band_eV": 0.37}]}, "ground_state": {"method": "r²SCAN+rVV10", "program": "our DFT code", "energy_above_hull_meV_per_atom": 0, "magnetic_order": "none"}, "notes_on_the_results": {"notes": ["VASP then ran HSE06 on four of the defect's structures and on the perfect cell, with the atoms held. Those are the states that were stable in r²SCAN or might become so, and the hybrid hasn't tested any other charge. The valence-band top is the perfect cell's highest level, moved by r²SCAN's step from its k-point to the true top, and the gap of 2.2 eV is HSE06's by our DFT code.", "As the Fermi level rises through the gap, the defect's charge goes from +1 to −1. (+1/−1) lies 1.86 eV above the valence-band top and 0.37 eV below the conduction-band bottom. It takes more than one electron at once, but there the charge 0 lies 0.02 eV higher, so near that a negative U isn't shown.", "Counting from the valence-band top, the study from r²SCAN+rVV10's energies, in the same gap, has (+1/0) at 1.77 eV; (0/−1) at 1.77 eV.", "At a charge of +1, it has 2 Ge at 2.37 Å, where S had 2 Ge at 2.23 Å. At a charge of −1, it has 1 Ge at 2.27 Å, where S had 2 Ge at 2.23 Å (of which 1 Ge is now 3.01 Å away), and lies 0.9 Å off the site."]}, "run_times": {"this_property": ["Our DFT code, r²SCAN single point, 2 runs (10 atoms): 12 s (60 k-points) and 22 s (225 k-points) on 4 vCPUs (AMD EPYC).", "Our DFT code, r²SCAN single point with band energies (10 atoms, 60 k-points, bands at 104 k-points): 7 s on 16 vCPUs (AMD EPYC).", "Our DFT code, r²SCAN single point with band energies, 3 runs (10 atoms): from 9 s (96 k-points, bands at 4 k-points) to 12 s (60 k-points, bands at 52 k-points) on 4 vCPUs (AMD EPYC), summing to 33 s.", "Our DFT code, HSE06 single point with band energies (10 atoms, 81 k-points, bands at 5 k-points): 1.8 min on 16 vCPUs (AMD EPYC).", "Our DFT code, r²SCAN DFPT Γ-point phonons, permittivity and Born charges with their ground state (10 atoms, 81 k-points, 192-point k-mesh for the density and further k-points of its own for the field's response): 65 s on 16 vCPUs (AMD EPYC).", "pydefect, finite-size charge corrections, 26 runs: 2 to 4 s each on 4 vCPUs, summing to 75 s.", "Its runs, timed or not, include those on the perfect crystal, and the semilocal search for the defect's structures."]}}